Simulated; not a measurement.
{"formula": "InMo3Se3", "space_group": "P6_3/m", "property": "Seebeck coefficient against doping and temperature", "of": {"carriers": "electrons"}, "method": {"name": "Boltzmann equation at a constant relaxation time, on r²SCAN's bands with spin–orbit coupling", "program": "The DFT code and BoltzTraP2 26.3.1", "known_error": "In our tests on six undoped semimetals at 300 K, it had the wrong sign in four, and missed the measured coefficients by 9 to 177 μV/K. In later tests with the DFT code on ScAs and WSi₂, whose bands overlap by over 1 eV, it had the right signs, and missed their small coefficients by up to 7 μV/K. Our only test on a doped crystal whose bands overlap by over 0.1 eV in r²SCAN was Cu₃SbSe₄, which is really a semiconductor, and there it missed measured coefficients by up to 340 μV/K."}, "notes": ["BoltzTraP2 interpolated the bands from 410 k-points that symmetry leaves distinct, and misses further points near the edges by about 8 meV.", "Each mass is that of one parabolic band with as many electrons and the same conductivity or Seebeck coefficient. Those are of the electrons alone, and count the undoped crystal's own among them.", "While one sign of carrier conducts, the coefficient depends on how the relaxation time changes with energy, and not on its length. The second set of values has scattering in proportion to the density of states, which in doped crystals missed measurements by more, nearly always falling short, and sometimes had the wrong sign. Among undoped semimetals it had the measured sign in CoSi, NbP, NbAs, TaAs and ScAs, but on r²SCAN's bands not in Fe₂VAl.", "Doping only moves the Fermi level in the static crystal's bands, which is crude at 10²¹ per cm³. Phonon drag and polarons are left out, and whether the crystal can be so doped or so heated isn't calculated."], "caution": "Some of these results are doubtful; see the notes after them.", "values": {"net_doping_per_cm3": [1e+18, 1e+19, 1e+20, 1e+21], "seebeck_coefficient_microvolt_per_K": {"300 K": [12, 8, -22, -22], "600 K": [2, 1, -3, -17], "900 K": [-3, -3, -2, -14]}, "seebeck_coefficient_with_scattering_by_density_of_states_microvolt_per_K": {"300 K": [6, 0, -34, 105], "600 K": [0, 0, -2, 87], "900 K": [4, 4, 9, 75]}, "seebeck_coefficient_by_axis_microvolt_per_K": {"a": {"300 K": [-3, -2, -7, -147], "600 K": [-35, -35, -50, -169], "900 K": [-104, -106, -131, -194]}, "c": {"300 K": [12, 8, -22, -19], "600 K": [2, 1, -3, -13], "900 K": [-2, -2, -2, -9]}}, "conductivity_over_relaxation_time_1e18_per_ohm_m_s": {"300 K": [58, 58, 63, 63], "600 K": [65, 65, 65, 63], "900 K": [65, 65, 65, 66]}, "conductivity_over_relaxation_time_by_axis_1e18_per_ohm_m_s": {"a": {"300 K": [0.52, 0.51, 0.51, 2.6], "600 K": [0.51, 0.51, 0.56, 2.5], "900 K": [0.58, 0.58, 0.68, 2.5]}, "c": {"300 K": [170, 170, 190, 180], "600 K": [190, 190, 190, 190], "900 K": [190, 190, 190, 190]}}, "undoped_seebeck_coefficient_microvolt_per_K": {"300 K": 13, "600 K": 2, "900 K": -3}, "undoped_seebeck_coefficient_with_scattering_by_density_of_states_microvolt_per_K": {"300 K": 7, "600 K": 1, "900 K": 4}, "undoped_seebeck_coefficient_by_axis_microvolt_per_K": {"a": {"300 K": -3, "600 K": -34, "900 K": -103}, "c": {"300 K": 13, "600 K": 2, "900 K": -2}}, "undoped_conductivity_over_relaxation_time_1e18_per_ohm_m_s": {"300 K": 58, "600 K": 65, "900 K": 65}, "undoped_conductivity_over_relaxation_time_by_axis_1e18_per_ohm_m_s": {"a": {"300 K": 0.52, "600 K": 0.51, "900 K": 0.57}, "c": {"300 K": 170, "600 K": 190, "900 K": 190}}, "undoped_carriers_of_each_sign_per_cm3": {"300 K": 4.9e+19, "600 K": 7.2e+19, "900 K": 1.1e+20}, "fermi_level_above_the_conduction_band_bottom_eV": {"300 K": [0.11, 0.12, 0.17, 0.43], "600 K": [0.11, 0.11, 0.16, 0.39], "900 K": [0.09, 0.1, 0.14, 0.35]}, "conductivity_mass_in_electron_masses": {"300 K": [0.049, 0.05, 0.057, 0.45], "600 K": [0.066, 0.067, 0.079, 0.45], "900 K": [0.11, 0.11, 0.13, 0.45]}, "seebeck_mass_in_electron_masses": {"300 K": [0.52, 0.52, 0.47, 0.74], "600 K": [0.4, 0.39, 0.32, 0.33], "900 K": [0.39, 0.39, 0.37, 0.35]}, "highest_power_factor_over_relaxation_time_1e10_W_per_m_K2_s": {"300 K": 3.4, "600 K": 1.9, "900 K": 1.3}, "doping_at_that_power_factor_per_cm3": {"300 K": 1e+20, "600 K": 1e+21, "900 K": 1e+21}, "seebeck_coefficient_at_that_power_factor_microvolt_per_K": {"300 K": -23, "600 K": -17, "900 K": -14}, "overlap_of_these_bands_eV": 0.13}, "structure": {"cell": {"a": 9.049, "c": 4.494}, "sites": [["In", "2c", "1/3", "2/3", 0.25], ["Mo", "6h", 0.0324, 0.182, 0.25], ["Se", "6h", 0.3642, 0.2972, 0.25]], "relaxed_in": "r²SCAN", "starting_structure": "a calculated one from the Materials Project"}, "ground_state": {"method": "r²SCAN", "program": "dft", "energy_above_hull_meV_per_atom": 0, "magnetic_order": "none"}, "notes_on_the_results": {"notes": ["The undoped crystal's own electrons and holes change the coefficient by 10 μV/K or more up to 10²⁰ per cm³ at 300 K, up to 10²⁰ at 600 K and up to 10²¹ at 900 K, and the second set's often at heavier doping and lower temperature too. Those values, of which some even have their sign reversed, hang on the overlap, and on giving electrons and holes the same relaxation time. r²SCAN can close a real gap. HSE06 gives these bands no gap.", "The bands have an overlap of 0.13 eV, against an overlap of 0.15 eV without spin–orbit coupling. A narrow gap or an overlap can change much with the method, and these results with it.", "Within 0.3 eV of their bottom, the conduction bands have minima at A (one valley). Valleys with a barrier of under 15 meV between them count as one.", "If the real crystal has a gap, even HSE06 may leave it too narrow or closed, since the structure was relaxed without one, which can move the bonds that set it.", "The undoped values hang on the overlap, and the coefficient above all on the assumption that electrons and holes have the same relaxation time. At 900 K the two sets disagree even in its sign, so the bands alone don't settle it.", "The values without an axis are for grains of all orientations side by side. It can conduct under 5% as well in the plane of a and b as it does at best, so the coefficient there is of little use, and a few carriers of the other sign can set it.", "The highest power factor is sought among the dopings of 10¹⁷ to 10²¹ per cm³ that give the coefficient the carriers' own sign, and leave the Fermi level within 0.5 eV of the overlap. At 600 and 900 K it is still rising at one of those limits. At 300, 600 and 900 K its coefficient is under 100 μV/K in size, so the carriers' own conduction of heat would leave a poor thermoelectric.", "The remaining notes are on the crystal's structure and ground state.", "The ground state's bands, in r²SCAN, touch or overlap only slightly, and that functional can close a real gap."]}, "run_times": {"this_property": ["r²SCAN+SOC single point with band energies, 5 runs (14 atoms, 112 k-points): from 20 s (bands at 20 k-points) to 67 s (bands at 125 k-points) on 16 vCPUs (AMD EPYC), summing to 4.1 min.", "BoltzTraP2, band interpolation and Boltzmann transport (14 atoms, 11 bands, 410 irreducible k-points): 15 s on 4 vCPUs (Intel Xeon).", "BoltzTraP2, band interpolation and search for valleys (14 atoms, 11 bands, 410 irreducible k-points): 11 s on 4 vCPUs (Intel Xeon).", "Together these used 68 vCPU-minutes."]}}